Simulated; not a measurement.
{"formula": "Cs2CuHgF6", "space_group": "I4/mmm", "property": "relaxed structure and formation energy", "method": {"name": "r²SCAN", "program": "dft", "known_error": "On oxides and halides in our tests, it missed measured formation enthalpies by 0.07 eV per atom and volumes by 1% on average. Its competing phases and elements may have used any of our builds. Put on one zero, their energies agreed within 0.13 meV per atom in nine of ten, but about one magnetic run in fifty ended in another state."}, "notes": ["A learned potential took the relaxation's first steps, and DFT finished it. No distortion of lower symmetry was looked for, except any that an order of spins or orbitals brings, so the crystal may be unstable against one.", "The values with spin–orbit coupling rest on a further run, with no atom moved and the spins started along c. All the others leave it out.", "The hull is built from a list of measured and predicted phases of these elements, in the same method. Most of those were relaxed by a learned potential and then loosely by DFT, which in a few left the potential's cell as it was.", "In our tests the cohesive energies of 22 transition metals missed by 0.4 eV per atom on average, and a compound carries its elements' errors in proportion.", "A label such as F1 counts that element's sites, in the structure's order.", "The formation energy is relative to bcc Cs, fcc Cu, solid Hg and F₂ molecules.", "Our list of phases has no other structure of this formula, so none was compared.", "r²SCAN can choose the wrong magnetic order, or give one to a crystal that really has none."], "caution": "Some of these results are doubtful; see the notes after them.", "structure": {"cell": {"a": 6.235, "c": 9.099}, "sites": [["Cs", "4d", 0, 0.5, 0.25], ["Cu", "2a", 0, 0, 0], ["Hg", "2b", 0, 0, 0.5], ["F", "4e", 0, 0, 0.2718], ["F", "8h", 0.2162, 0.2162, 0]], "relaxed_in": "r²SCAN", "before_relaxation": {"source": "a calculated one from the Open Quantum Materials Database", "space_group": "Fm-3m", "cell": {"a": 8.587}, "sites": [["Cs", "8c", 0.25, 0.25, 0.25], ["Cu", "4a", 0, 0, 0], ["Hg", "4b", 0.5, 0.5, 0.5], ["F", "24e", 0.2342, 0, 0]]}}, "values": {"formation_energy_eV_per_atom": -2.292, "energy_above_hull_meV_per_atom": 0, "cohesive_energy_eV_per_atom": 3.39, "band_gap_eV": 1.67, "gap_is_direct": false, "least_direct_gap_eV": 1.83, "density_g_per_cm3": 6.05, "volume_Å3_per_atom": 17.68, "magnetic_order": "ferromagnetic", "kind_of_order_is_decided_in_this_method": false, "net_moment_μB_per_formula_unit": 1.0, "formation_energy_with_spin_orbit_eV_per_atom": -2.288, "band_gap_with_spin_orbit_eV": 1.67, "dimensions_of_bonding": 3, "is_polar": false, "nearest_neighbours_Å": {"Cu–F": 1.91, "Hg–F": 2.08, "Cs–F": 3.12}, "neighbours": {"Cs": "12 F (4 at 3.12 and 8 at 3.18 Å) [CsF₁₂ cuboctahedron]", "Cu": "6 F (4 at 1.91 and 2 at 2.47 Å)", "Hg": "6 F (2 at 2.08 and 4 at 2.50 Å, the nearest two 180° apart)", "F1": "1 Hg at 2.08 Å, 1 Cu at 2.47 Å (Hg–F–Cu 180°) and 4 Cs at 3.12 Å", "F2": "1 Cu at 1.91 Å, 1 Hg at 2.50 Å (Cu–F–Hg 180°) and 4 Cs at 3.18 Å"}, "shortest_distances_of_other_pairs_Å": {"Cs–Cu": 3.86, "Cs–Hg": 3.86}, "lowest_mixture_of_other_formulas": [{"formula": "CsCuF3", "space_group": "I4/mcm", "share_of_atoms": 0.5, "formation_energy_eV_per_atom": -2.352, "structure_is_by_analogy": true}, {"formula": "CsHgF3", "space_group": "Pm-3m", "share_of_atoms": 0.5, "formation_energy_eV_per_atom": -2.203, "structure_is_from": "the Materials Project"}], "energy_above_that_mixture_meV_per_atom": -15}, "notes_on_the_results": {"notes": ["The crystal's relaxation began in space group Fm-3m with 10 atoms in the primitive cell, and didn't keep that symmetry.", "Through its 6 F, Cu shares corners with 6 Hg. Through its 6 F, Hg shares corners with 6 Cu. That count leaves out Cs.", "The relaxed crystal is itself among the listed phases, one from our own calculations.", "The magnetic order is undecided, since the lowest states are too close to rank with confidence.", "The starting structure's symmetry leaves electrons in a partly filled degenerate level, so strains that split it were tried too, and led to this state.", "The band gap is indirect, from Γ to the zone-boundary point k = (0.5, 0.5, 0.5). Both edges of the gap belong to the minority spin. The least direct gap within one spin lies at the zone-boundary point k = (0.5, 0.5, 0.5). Here k is in the reciprocal axes of the conventional cell.", "Without a U, the gap in r²SCAN of a compound with moments on an open d shell can be several times too narrow."]}, "run_times": {"relaxation_and_ground_state": ["The learned potential PET-MAD, first guess at the structure, which DFT may not use (10 atoms): 11 s on 4 vCPUs (Intel Xeon).", "r²SCAN single point, 14 runs: from 5 s (10 atoms, 6×6×6 k-mesh, light settings) to 23 s (20 atoms, 64 k-points, spin-polarised, light settings) on 4 vCPUs (Intel Xeon), summing to 2.8 min.", "r²SCAN single point, 6 runs (spin-polarised): from 6 s (20 atoms, 108 k-points, light settings) to 17 s (40 atoms, 64 k-points, light settings) on 16 vCPUs (Intel Xeon), summing to 64 s.", "r²SCAN relaxation, 3 runs (spin-polarised): from 6 s (10 atoms, 6×6×6 k-mesh, 4 steps) to 34 s (20 atoms, 108 k-points, 8 steps) on 16 vCPUs (Intel Xeon), summing to 62 s.", "r²SCAN single point with band energies (10 atoms, 200 k-points, bands at 61 k-points, spin-polarised): 6 s on 16 vCPUs (AMD EPYC).", "r²SCAN single point with band energies, 3 runs (10 atoms, spin-polarised): from 16 s (75 k-points, bands at 12 k-points) to 24 s (200 k-points, bands at 15 k-points) on 4 vCPUs (Intel Xeon), summing to 63 s.", "r²SCAN+SOC single point with band energies (10 atoms, 75 k-points, bands at 12 k-points): 13 s on 16 vCPUs (Intel Xeon).", "Together these used 55 vCPU-minutes."]}}